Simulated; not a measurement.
{"formula": "RbPaSe2Cl", "space_group": "P2_1/m", "property": "relaxed structure and formation energy", "method": {"name": "r²SCAN+rVV10", "program": "dft", "known_error": "On compounds of Pa to Cm in our tests, with or without rVV10, it missed over 50 measured formation enthalpies by 0.07 to 0.08 eV per atom and 147 volumes by 2.2% on average. Its competing phases and elements may have used any of our builds. Put on one zero, their energies agreed within 0.13 meV per atom in nine of ten, but about one magnetic run in fifty ended in another state."}, "notes": ["A learned potential took the relaxation's first steps, and DFT finished it. No distortion of lower symmetry was looked for, except any that an order of spins or orbitals brings, so the crystal may be unstable against one.", "The values with spin–orbit coupling rest on a further run, with no atom moved and the spins started along c. All the others leave it out. With Pa to Cm we haven't tested the coupling's effect on the formation energy against measurement, and it can differ much between functionals and between programs.", "The hull is built from a list of measured and predicted phases of these elements, in the same method. Most of those were relaxed by a learned potential and then loosely by DFT, which in a few left the potential's cell as it was.", "In our tests the cohesive energies of Th to Cm missed by up to 1 eV per atom.", "A label such as Se1 counts that element's sites, in the structure's order.", "The formation energy is relative to bcc Rb, tetragonal Pa, trigonal Se and Cl₂ molecules.", "Our list of phases has no other structure of this formula, so none was compared.", "Few compounds of Pa have been made, so a missing competing phase is likelier than usual.", "A partly filled 5f shell has several states in r²SCAN, and a calculation can end in one that is up to 0.1 eV per atom above the lowest, with another gap and another ranking of the magnetic orders.", "The moments on protactinium are the spins alone, without the orbital moment, which opposes the spin and is usually as large or larger. The real moments on protactinium, and their order, may be quite different, or they may vanish.", "Protactinium has no stable isotope, so this crystal is radioactive.", "Its gap is called direct or indirect in the zone of the magnetic cell, which is twice as large as the crystal's primitive cell and folds its bands. r²SCAN puts the filled 5f levels of protactinium too high and the empty ones too low, so the real gap may be much wider than r²SCAN's.", "With spin–orbit coupling a gap in r²SCAN+rVV10 is usually too narrow, so it needn't be nearer the real one than the gap without.", "r²SCAN+rVV10 can choose the wrong magnetic order, or give one to a crystal that really has none."], "caution": "Some of these results are doubtful; see the notes after them.", "structure": {"cell": {"a": 9.093, "b": 4.239, "c": 9.092, "beta": 103.46}, "sites": [["Rb", "2e", 0.235, 0.25, 0.318], ["Pa", "2e", 0.3389, 0.25, 0.8245], ["Se", "2e", 0.6339, 0.25, 0.3709], ["Se", "2e", 0.664, 0.25, 0.9553], ["Cl", "2e", 0.0399, 0.25, 0.7488]], "relaxed_in": "r²SCAN+rVV10", "before_relaxation": {"source": "a calculated one from the Alexandria database", "space_group": "P2_1/m", "cell": {"a": 9.282, "b": 4.201, "c": 9.39, "beta": 104.82}, "sites": [["Rb", "2e", 0.2396, 0.25, 0.3205], ["Pa", "2e", 0.3413, 0.25, 0.8333], ["Se", "2e", 0.6371, 0.25, 0.361], ["Se", "2e", 0.6608, 0.25, 0.9548], ["Cl", "2e", 0.0458, 0.25, 0.7576]]}}, "values": {"formation_energy_eV_per_atom": -1.85, "energy_above_hull_meV_per_atom": 45, "cohesive_energy_eV_per_atom": 4.73, "band_gap_eV": 0.76, "gap_is_direct": true, "least_direct_gap_eV": 0.76, "density_g_per_cm3": 4.97, "volume_Å3_per_atom": 34.08, "magnetic_order": "antiferromagnetic", "kind_of_order_is_decided_in_this_method": false, "net_moment_μB_per_formula_unit": 0.0, "formation_energy_with_spin_orbit_eV_per_atom": -1.848, "band_gap_with_spin_orbit_eV": 0.59, "dimensions_of_bonding": 3, "is_polar": false, "nearest_neighbours_Å": {"Pa–Cl": 2.64, "Pa–Se": 2.81, "Rb–Cl": 3.23}, "neighbours": {"Rb": "2 Cl at 3.23 Å and 5 Se (2 at 3.51 and 3 at 3.55 Å)", "Pa": "1 Cl at 2.64 Å and 5 Se (2 at 2.81 and 3 at 2.92 Å) [PaClSe₅ octahedron, angles 84 to 98°]", "Se1": "2 Pa at 2.81 Å (98° apart) and 3 Rb (2 at 3.51 and 1 at 3.55 Å)", "Se2": "3 Pa at 2.92 Å and 2 Rb at 3.55 Å", "Cl": "1 Pa at 2.64 Å and 2 Rb at 3.23 Å"}, "lowest_mixture_of_other_formulas": [{"formula": "PaSe2", "space_group": "Pnma", "share_of_atoms": 0.6, "formation_energy_eV_per_atom": -1.637, "structure_is_by_analogy": true}, {"formula": "RbCl", "space_group": "Pm-3m", "share_of_atoms": 0.4, "formation_energy_eV_per_atom": -2.282, "structure_is_from": "the Materials Project"}], "energy_above_that_mixture_meV_per_atom": 45}, "notes_on_the_results": {"notes": ["The lowest orders that were compared lie within 1 meV per magnetic atom of each other, so in this method the crystal would order only below about 10 K, if at all, unless other pairs of spins couple more strongly.", "Through its 5 Se and 1 Cl, Pa shares edges with 4 Pa. That count leaves out Rb.", "The RbCl in the mixture lies 5 meV per atom below its usual form, which is in space group Fm-3m (COD 9009736).", "The magnetic order is undecided, since the lowest states are too close to rank with confidence.", "Spin–orbit coupling changes the gap by at most a third, and on average narrows the direct gaps by under a third of the least one, so the bands are taken not to be inverted by it."]}, "run_times": {"relaxation_and_ground_state": ["The learned potential PET-MAD, first guess at the structure, which DFT may not use (10 atoms): 10 s on 4 vCPUs (AMD EPYC).", "r²SCAN+rVV10 single point, 2 runs (10 atoms): 20 s (100 k-points, light settings) and 47 s (24 k-points, spin-polarised) on 4 vCPUs (Intel Xeon).", "r²SCAN+rVV10 single point, 23 runs (spin-polarised): from 14 s (10 atoms, 100 k-points, light settings) to 68 s (20 atoms, 60 k-points, light settings) on 16 vCPUs (Intel Xeon), summing to 12 min.", "r²SCAN+rVV10 relaxation, 2 runs (spin-polarised): 76 s (20 atoms, 30 k-points, 8 steps) and 2.1 min (10 atoms, 120 k-points, 12 steps) on 16 vCPUs (Intel Xeon).", "r²SCAN+rVV10 single point, 2 runs (spin-polarised, light settings): 55 s (10 atoms, 100 k-points) and 1.7 min (20 atoms, 50 k-points) on 16 vCPUs (Intel Xeon).", "r²SCAN+rVV10 single point with band energies, 3 runs (20 atoms, spin-polarised): from 45 s (3×3×3 k-mesh, bands at 14 k-points) to 3.1 min (64 k-points, bands at 124 k-points) on 16 vCPUs (Intel Xeon), summing to 5.6 min.", "r²SCAN+rVV10+SOC single point with band energies, 2 runs (20 atoms, 3×3×3 k-mesh): 2.4 min (bands at 14 k-points) and 2.4 min (with a search for the band edges over many further k-points) on 16 vCPUs (Intel Xeon).", "Together these used 7.5 vCPU-hours."]}}